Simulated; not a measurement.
{"formula": "MoO2Br2", "space_group": "Cc", "property": "piezoelectric response", "method": {"name": "r²SCAN+rVV10, from the Berry phases and stresses of strained cells, the Born charges and the vibrations at Γ, at 0 K, with the response to a field in r²SCAN", "program": "dft", "known_error": "In our tests of r²SCAN on three crystals like wurtzite, d₃₃ was 2 to 20% from the measured one, and a soft crystal's coefficients, or those whose electrons' and atoms' parts largely cancel, can be much further off."}, "notes": ["The coefficients are the independent ones of one domain, in Voigt's notation, with x along a and y in the plane of a and b. e is for a held strain, and d for a free crystal. Both change sign in the inverted crystal.", "The remaining notes are on the crystal's structure and ground state.", "The gap in r²SCAN+rVV10 is typically 20 to 30% too narrow, by our tests."], "values": {"largest_longitudinal_e_C_per_m2": 2.02, "largest_longitudinal_d_pC_per_N": 47.9, "largest_shear_d_pC_per_N": 60.6, "size_of_hydrostatic_d_pC_per_N": 10.9, "largest_longitudinal_g_mV_m_per_N": 264, "largest_thickness_coupling_k2_percent": 42.5, "largest_shear_thickness_coupling_k2_percent": 34.7, "largest_clamped_film_e31f_C_per_m2": 1.56, "largest_harvesting_figure_GPa": 18.5, "e_C_per_m2": {"e11": 0.01, "e12": -0.07, "e13": 0.47, "e15": -0.1, "e24": -0.05, "e26": 0.01, "e31": -0.08, "e32": 0.29, "e33": -1.83, "e35": 0.48}, "d_pC_per_N": {"d11": -1.3, "d12": -7.7, "d13": 11.7, "d15": -3.4, "d24": -2.3, "d26": 0.5, "d31": 3.0, "d32": 30.5, "d33": -44.1, "d35": 21.7}, "elastic_constants_GPa": {"C11": 31.1, "C12": 10.6, "C13": 11.1, "C22": 77.1, "C23": 43.0, "C33": 66.9, "C44": 21.8, "C55": 13.5, "C66": 10.9, "C15": -0.4, "C25": -9.0, "C35": -10.6, "C46": -3.1}}, "structure": {"cell": {"a": 15.43, "b": 3.91, "c": 7.65, "beta": 104.21}, "sites": [["Mo", "4a", 0, 0.0686, 0], ["O", "4a", 0, 0.0111, 0.7742], ["O", "4a", 0, 0.4927, 0.5197], ["Br", "4a", 0.1611, 0.0198, 0.6227], ["Br", "4a", 0.3389, 0.4805, 0.9632]], "relaxed_in": "r²SCAN+rVV10", "starting_structure": "a calculated one from the Materials Project"}, "ground_state": {"method": "r²SCAN+rVV10", "program": "dft", "energy_above_hull_meV_per_atom": 0, "magnetic_order": "none"}, "notes_on_the_results": {"notes": ["The longitudinal e is largest in size along c, which is (x, y, z) = (−0.25, 0.00, 0.97), at −2.02 C/m². Of that, +0.03 comes from the electrons with the atoms held, and −2.05 from the atoms' shifts, to which the vibration at 718 cm⁻¹ (89% O and 11% Mo, by kinetic energy) gives −1.28.", "A plate's most nearly longitudinal thickness vibration has a coupling k² of up to 42.5%, with the plate's normal along c, which is (x, y, z) = (−0.25, 0.00, 0.97). Along it, the static permittivity with the cell held is 8.5, and the stiffness against stretching is 73 GPa. A shear thickness vibration's k² is up to 34.7%, with the normal along (x, y, z) = (−0.15, 0.70, 0.70). Its motion is along (x, y, z) = (0.17, 0.79, −0.59), with an e of 0.75 C/m² in size and a stiffness at zero field of 15.9 GPa. The static permittivity along that normal is 7.5.", "In a film that its substrate holds in the plane, the transverse coefficient e₃₁,f, which is the charge on its faces for a stretch in the plane, is up to 1.56 C/m² in size, with the film's normal along c, which is (x, y, z) = (−0.25, 0.00, 0.97). With that normal, e₃₁,f is +1.56 C/m² for a stretch along (x, y, z) = (0.00, 1.00, 0.00), against +0.27 for one across that. Of the +1.56, −0.09 comes from the electrons with the atoms held, and +1.65 from the atoms' shifts, to which the vibration at 718 cm⁻¹ (89% O and 11% Mo, by kinetic energy) gives +1.56. The harvesting figure e₃₁,f²/ε is up to 18.5 GPa, with the normal along c, which is (x, y, z) = (−0.25, 0.00, 0.97), where the film's relative permittivity is 14.8.", "In size, the largest longitudinal d is 47.9 pC/N, along c, which is (x, y, z) = (−0.25, 0.00, 0.97). The largest voltage coefficient g of a plate with electrodes on its faces, which is d over the free crystal's permittivity, both along its normal, is 264 mV m/N, along c, which is (x, y, z) = (−0.25, 0.00, 0.97). The largest shear coefficient of any cut is 60.6 pC/N in size, with the field along (x, y, z) = (−0.20, 0.58, 0.79), and the shear in a plane that contains the field. The hydrostatic coefficient, which is the polarisation that an equal pressure on all sides gives, is 10.9 pC/N in size."]}, "run_times": {"this_property": ["r²SCAN+rVV10 finite-difference Γ-point phonons with their ground state (10 atoms, 80 k-points): 64 s on 16 vCPUs (AMD EPYC).", "r²SCAN DFPT permittivity and Born charges with their ground state (10 atoms, 80 k-points, further k-points of its own for the field's response): 23 s on 16 vCPUs (AMD EPYC).", "r²SCAN+rVV10 single point with Berry-phase polarisation, 9 runs (10 atoms, 405 k-points): 9 to 23 s each on 16 vCPUs, summing to 2.1 min.", "Together these used 57 vCPU-minutes."]}}